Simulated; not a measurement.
{"formula": "Cs2KPuI6", "space_group": "Fm-3m", "property": "effective masses", "method": {"name": "r²SCAN+rVV10 without spin–orbit coupling or phonons, as the bare bands' conductivity masses, averaged over each edge's carriers at 300 K", "program": "The DFT code and BoltzTraP2 26.3.1", "known_error": "Our tests don't cover masses that fail their checks, or that are from a gap under 0.1 eV."}, "notes": ["Carrier masses, by BoltzTraP2 on the DFT code's bands in r²SCAN+rVV10 without spin–orbit coupling, whose gap is 1.08 eV. They are averaged over the carriers in all of a band edge's valleys at 300 K, with one relaxation time, and over magnetic domains. The figures in these notes are only a guide, and aren't given as values.", "Values are capped at 50 mₑ. A heavier mass is only rough, and the interpolation's noise can make it far too light.", "In reality an actinide's 5f bands are much changed by spin–orbit coupling and by correlation, which are left out, so the figures for any edge that is made of them are only a rough guide.", "The remaining notes are on the crystal's structure and ground state.", "A partly filled 5f shell has several states in r²SCAN, and a calculation can end in one that is up to 0.1 eV per atom above the lowest, with another gap and another ranking of the magnetic orders.", "r²SCAN puts the filled 5f levels of plutonium too high and the empty ones too low, so the real gap may be much wider than r²SCAN's, as it was by 1.5 to 2 eV in our tests of three dioxides.", "r²SCAN+rVV10 can choose the wrong magnetic order, or give one to a crystal that really has none."], "caution": "Some of these results are doubtful; see the notes after them.", "values": {"electron_mass_mₑ": null, "hole_mass_mₑ": null}, "structure": {"cell": {"a": 12.646}, "sites": [["Cs", "8c", 0.25, 0.25, 0.25], ["K", "4a", 0, 0, 0], ["Pu", "4b", 0.5, 0.5, 0.5], ["I", "24e", 0.2582, 0, 0]], "relaxed_in": "r²SCAN+rVV10", "starting_structure": "a guess, made by putting other elements into another crystal's structure, and relaxing or resizing it with learned potentials"}, "ground_state": {"method": "r²SCAN+rVV10", "program": "dft", "energy_above_hull_meV_per_atom": 51, "magnetic_order": "antiferromagnetic"}, "notes_on_the_results": {"notes": ["Electrons: 43.7 mₑ in all directions. Their density-of-states mass, with all bands and valleys, is 16.3 mₑ. At the edge's own wavevector, the next band of its spin lies 0.02 eV higher. Among the states within 0.1 eV of the edge, that vertical distance falls to zero.", "Holes: over 61000 mₑ in all directions. Their density-of-states mass, with all bands and valleys, is 17.6 mₑ. At the edge's own wavevector, the next band of its spin lies 0.22 eV lower. Among the states within 0.1 eV of the edge, that vertical distance is no smaller.", "The magnetic cell is twice as large as the crystal's primitive cell. That folds the bands, so the next band can be the same one, brought from another wavevector.", "The interpolation failed our checks on a uniform k-mesh of 64 points, so these masses are from one of 1,134, with any finer points near the band edges.", "These masses aren't settled, since they fail our usual checks: the holes' interpolated slopes are too far from the calculated ones.", "The remaining notes are on the crystal's structure and ground state.", "The ground state's moments on plutonium are the spins alone, without the orbital moments that spin–orbit coupling brings. The real moments on plutonium, and their order, may be quite different, or they may vanish.", "Against the structure on which the magnetic orders were first compared, the lowest one's relaxation strains the crystal by up to 1.4%."]}, "run_times": {"this_property": ["r²SCAN+rVV10 single point with band energies, 26 runs (20 atoms, 36 k-points, spin-polarised): from 2.3 min (bands at 2 k-points) to 18 min (bands at 413 k-points) on 16 vCPUs, summing to 3.6 h.", "BoltzTraP2, band interpolation and Boltzmann transport, 3 runs (20 atoms, 12 bands): from 2 s (177 irreducible k-points) to 7 s (683 irreducible k-points) on 4 vCPUs, summing to 12 s.", "BoltzTraP2, band interpolation and Boltzmann transport (20 atoms, 12 bands, 2,509 irreducible k-points): 31 s on 32 vCPUs (AMD EPYC).", "Together these used 58 vCPU-hours."]}}